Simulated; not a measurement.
{"formula": "Mg5Ga2Al", "space_group": "P6_3/mmc", "property": "optical response and colour of a metal", "method": {"name": "r²SCAN", "program": "dft", "known_error": "In our tests on 21 metals, its reflectance near 633 nm missed the measured one by 4 percentage points in the median, but by 19 to 28 in copper, TiN and AuAl₂, and in an earlier test by 38 in VN."}, "notes": ["The spectrum is that of independent particles, without local fields or spin–orbit coupling. The free electrons' damping isn't calculated, but taken as 0.1 eV. The transitions between bands are smeared by 0.1 eV, and their lifetimes, which would smooth peaks and dips, are left out.", "A reflectance is a flat surface's at normal incidence, and the colour is that of its mirror reflection in daylight. They and ε are means over polarisations. The film is free-standing and has that mean ε, and the sunlight is AM1.5G. The sphere is far smaller than the wavelength, and a value for a range is a mean over photon energy.", "The lowest plasmon is taken as the first energy at which ε₁ rises through zero with an ε₂ under 2, or under 5 if that zero is sharp. The strongest peak of energy loss can lie far higher. Over 8 eV ε₁ often grazes zero, so the plasmon can be many eV wide, and another zero could have counted. Its energy hasn't been tested against measurement."], "structure": {"cell": {"a": 4.705, "c": 17.535}, "sites": [["Mg", "2c", "1/3", "2/3", 0.25], ["Mg", "4e", 0, 0, 0.1577], ["Mg", "4f", "1/3", "2/3", 0.0541], ["Ga", "4f", "1/3", "2/3", 0.6032], ["Al", "2d", "1/3", "2/3", 0.75]], "relaxed_in": "r²SCAN", "starting_structure": "a calculated one from the Alexandria database"}, "values": {"unscreened_plasma_energy_of_free_electrons_eV": 4.82, "least_unscreened_plasma_energy_over_polarisations_eV": 3.88, "polarisation_of_plasmon_and_onset": "across c", "lowest_plasmon_eV": 12.34, "interband_onset_eV": null, "reflectance_percent": {"450 nm": 77, "550 nm": 77, "633 nm": 72, "650 nm": 70}, "permittivity_at_633_nm": {"ε1": -13, "ε2": 49}, "interband_ε2": {"0.5 eV": 90, "0.75 eV": 55, "1 eV": 52, "1.25 eV": 34, "1.5 eV": 28, "2 eV": 46, "3 eV": 11, "5 eV": 2.0}, "plasmonic_quality_−ε1/ε2_at_633_nm": 0.27, "colour_CIELAB": {"L*": 90, "a*": -3, "b*": -1, "C*": 3}, "sunlight_absorbed_by_an_opaque_piece_percent": 28, "daylight_through_a_10_nm_film_percent": 9, "width_of_hyperbolic_range_eV": 0.0, "absorption_of_a_small_sphere_in_water_um2_per_um3": {"400 to 700 nm": 7.4, "700 to 1350 nm": 4.1}, "mean_interband_ε2_from_800_to_2500_nm": 47}, "ground_state": {"method": "r²SCAN", "program": "dft", "energy_above_hull_meV_per_atom": 83, "magnetic_order": "none"}, "notes_on_the_results": {"notes": ["The free electrons' plasma energy is 4.82 eV (5.2 across c and 3.9 along c). The plasmon is given for light polarised across c, where the crystal conducts best. That polarisation's ε₁ first rises through zero at 1.44 eV, but with an ε₂ of 17 that is too damped to count as a plasmon. The lowest zero that is sharp, or has little loss, is the plasmon at 12.34 eV.", "Up to 8 eV, the mean ε₂ of the transitions between bands has a local peak of 50 at 1.9 eV. For light polarised across c, the ε₂ of the transitions between bands is already over 1 at 0.3 eV, the lowest energy that is looked at, so no onset is given. A clear window, in which it stays under 1 just above the plasmon, is looked for only where the plasmon lies under 5 eV.", "At 633 nm, depending on the polarisation, it reflects 69% across c and 77% along c, a contrast of 8 points.", "Between 0.5 and 5 eV, a small sphere of it in water absorbs with its most prominent peak at 1.42 eV, where its cross-section for each volume is 7.0 μm² per μm³ and ε is −1.6 + 17i for the polarisation that absorbs most. By 5 eV that cross-section has risen further, to 112. The sphere's plasmon needs ε₁ near −3.5 and a small ε₂.", "From 0.50 eV to 1.03 eV, ε₁ is negative for one polarisation and positive for another, and that is the widest of several such stretches. But to count as hyperbolic it has to be larger in size than ε₂ in both, and no such range is 0.05 eV wide. Within that stretch it comes nearest at 0.72 eV, where ε is −66 + 56i across c and 40 + 73i along c."]}, "run_times": {"this_property": ["r²SCAN single point with independent-particle optics (16 atoms, 243 k-points, 176 bands, k·p interpolation between the k-points): 2.2 min on 4 vCPUs (AMD EPYC)."]}}